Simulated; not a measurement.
{"formula": "Ti2Co3Ir3", "space_group": "Pmmm", "property": "Bader charges", "method": {"name": "r²SCAN, with Bader's analysis of the density", "program": "our DFT code", "known_error": "In our tests on over 100 crystals, our DFT code's and VASP's mean charges of an element differed by 0.01 e in the median, and by about 0.3 e at most, in perchlorates, where our DFT code's match a calculation with all the electrons."}, "notes": ["Sites are numbered by element in the order of the structure's list, and are given only where an element's atoms differ by 0.05 e or more.", "A Bader charge is not an oxidation state: in a salt it's usually smaller, and in an alloy it also counts how the atoms share the space.", "Our own script averages the atoms' charges, and gives any maximum of the density on a bond between two like atoms of a non-metal or metalloid to those atoms.", "Electrons between the atoms, as in an electride, count as an atom's unless the density has a maximum there.", "The values leave out spin–orbit coupling.", "The remaining notes are on the crystal's structure and ground state.", "r²SCAN puts the magnetic metals Cr, Fe and Co too low in energy beside many of their compounds, so one that has been made can seem unstable, most of all where that element is among its competing phases.", "r²SCAN can give a metal moments that are too large, or that the real one lacks, and can choose the wrong order."], "structure": {"cell": {"a": 3.728, "b": 3.839, "c": 7.375}, "sites": [["Ti", "2q", 0, 0, 0.2502], ["Co", "1b", 0.5, 0, 0], ["Co", "2t", 0.5, 0.5, 0.2471], ["Ir", "1d", 0.5, 0, 0.5], ["Ir", "1e", 0, 0.5, 0], ["Ir", "1g", 0, 0.5, 0.5]], "relaxed_in": "r²SCAN", "starting_structure": "a calculated one from the Alexandria database"}, "values": {"mean_charges_e": {"Ti": 1.54, "Co": 0.0, "Ir": -1.03}, "charges_of_unlike_sites_e": {"Co1": -0.1, "Co2": 0.05, "Ir1": -0.93, "Ir2": -1.29, "Ir3": -0.85}, "mean_basin_volumes_Å3": {"Ti": 8.6, "Co": 11.5, "Ir": 17.9}}, "ground_state": {"method": "r²SCAN", "program": "our DFT code", "energy_above_hull_meV_per_atom": 82, "magnetic_order": "antiferromagnetic"}, "run_times": {"this_property": ["Our DFT code, r²SCAN single point with Bader charges (16 atoms, 450 k-points, spin-polarised): 2.1 min on 16 vCPUs (AMD EPYC)."]}}